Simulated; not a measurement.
{"formula": "C12H14O6", "space_group": "C222_1", "property": "Bader charges", "method": {"name": "r²SCAN+rVV10, with Bader's analysis of the density", "program": "our DFT code", "known_error": "In our tests on over 100 crystals, our DFT code's and VASP's mean charges of an element differed by 0.01 e in the median, and by about 0.3 e at most, in perchlorates, where our DFT code's match a calculation with all the electrons."}, "notes": ["Sites are numbered by element in the order of the structure's list, and are given only where an element's atoms differ by 0.05 e or more.", "A Bader charge is not an oxidation state: in a salt it's usually smaller, and in an alloy it also counts how the atoms share the space.", "Our own script averages the atoms' charges, and gives any maximum of the density on a bond between two like atoms of a non-metal or metalloid to those atoms.", "The remaining notes are on the crystal's structure and ground state.", "In a crystal of molecules, the gap in r²SCAN+rVV10 was typically 35 to 45% narrower than by G₀W₀ in our tests."], "values": {"mean_charges_e": {"C": 0.44, "H": 0.14, "O": -1.21}, "charges_of_unlike_sites_e": {"C1": 0.0, "C2": -0.02, "C3": 0.51, "C4": 1.68, "C5": -0.01, "C6": 0.51, "C7": -0.03, "H1": 0.08, "H2": 0.07, "H3": 0.04, "H4": 0.67, "H5": 0.08, "H6": 0.07, "H7": 0.04, "H8": 0.03, "O1": -1.26, "O2": -1.23, "O3": -1.16}, "mean_basin_volumes_Å3": {"C": 8.5, "H": 5.4, "O": 16.1}}, "structure": {"cell": {"a": 4.906, "b": 11.39, "c": 19.964}, "sites": [["C", "4b", 0, 0.0177, 0.25], ["C", "4b", 0, 0.2611, 0.25], ["C", "8c", 0.0271, 0.4353, 0.6248], ["C", "8c", 0.0696, 0.3507, 0.9291], ["C", "8c", 0.1784, 0.4635, 0.408], ["C", "8c", 0.1691, 0.0791, 0.2938], ["C", "8c", 0.1762, 0.2016, 0.2926], ["H", "4b", 0, 0.3562, 0.25], ["H", "4b", 0, 0.9226, 0.25], ["H", "8c", 0.033, 0.4066, 0.4337], ["H", "8c", 0.1345, 0.1878, 0.4879], ["H", "8c", 0.1634, 0.3852, 0.6574], ["H", "8c", 0.1682, -0.0043, 0.0574], ["H", "8c", 0.1864, 0.2498, 0.8246], ["H", "8c", 0.2821, 0.4132, 0.3693], ["O", "8c", 0.0851, 0.2736, 0.5511], ["O", "8c", 0.1856, 0.1295, 0.4523], ["O", "8c", 0.1847, 0.4883, 0.837]], "relaxed_in": "r²SCAN+rVV10", "starting_structure": "a measured one from the Crystallography Open Database"}, "ground_state": {"method": "r²SCAN+rVV10", "program": "our DFT code", "energy_above_hull_meV_per_atom": 196, "magnetic_order": "none"}, "notes_on_the_results": {"notes": ["The remaining notes are on the crystal's structure and ground state.", "Its volume ends 8% smaller than in the measured structure from which it began. The calculation leaves out thermal and zero-point expansion."]}, "run_times": {"this_property": ["Our DFT code, r²SCAN+rVV10 single point with Bader charges (64 atoms, 96 k-points): 49 s on 16 vCPUs (Intel Xeon)."]}}